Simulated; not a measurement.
{"formula": "Li4Lu2O5", "space_group": "Cmmm", "property": "electric field gradients and quadrupole couplings", "method": {"name": "r²SCAN", "program": "dft", "known_error": "In our tests on 74 crystals, 83 quadrupole couplings of various elements lay typically 10% from the measured ones, and within 25% four times in five, though small ones can be far off."}, "notes": ["The gradients are for atoms at rest. Vzz is the tensor's principal value of largest size. A coupling is the size of eQVzz/h, for the isotope's tabulated quadrupole moment Q (Stone, IAEA, INDC(NDS)-0833, 2021). A site's number counts its element's sites in the structure's order.", "Spin–orbit coupling is left out, which can move the gradients at and beside Lu. In our tests it moved some heavy elements' by next to nothing, and Bi's in Bi₂Se₃ by over half.", "The remaining notes are on the crystal's structure and ground state.", "The gap in r²SCAN is typically 20 to 30% too narrow, by our tests."], "caution": "Some of these results are doubtful; see the notes after them.", "structure": {"cell": {"a": 4.383, "b": 13.327, "c": 4.383}, "sites": [["Li", "2a", 0, 0, 0], ["Li", "2c", 0.5, 0, 0.5], ["Li", "4i", 0, 0.3116, 0], ["Lu", "4j", 0, 0.1585, 0.5], ["O", "2d", 0, 0, 0.5], ["O", "4i", 0, 0.1574, 0], ["O", "4j", 0, 0.3327, 0.5]], "relaxed_in": "r²SCAN", "starting_structure": "a calculated one from the Open Quantum Materials Database"}, "values": {"sites": {"Li1": {"Vzz_1e21_V_per_m2": 0.46, "asymmetry": 0.48, "Vzz_axis": "along a", "isotope": "7Li", "quadrupole_coupling_size_MHz": 0.44, "highest_NQR_line_MHz": 0.229}, "Li2": {"Vzz_1e21_V_per_m2": 0.4, "asymmetry": 0.03, "Vzz_axis": "along c", "isotope": "7Li", "quadrupole_coupling_size_MHz": 0.39, "highest_NQR_line_MHz": 0.195}, "Li3": {"Vzz_1e21_V_per_m2": 0.055, "asymmetry": 0.93, "Vzz_axis": "along b (towards a neighbouring O)", "isotope": "7Li", "quadrupole_coupling_size_MHz": 0.054, "highest_NQR_line_MHz": 0.03}, "Lu": {"Vzz_1e21_V_per_m2": -6.74, "asymmetry": 0.94, "isotope": "175Lu", "quadrupole_coupling_size_MHz": 569, "highest_NQR_line_MHz": 110}, "O1": {"Vzz_1e21_V_per_m2": -4.17, "asymmetry": 0.43, "isotope": "17O", "quadrupole_coupling_size_MHz": 2.58, "highest_NQR_line_MHz": 0.75}, "O2": {"Vzz_1e21_V_per_m2": -3.04, "asymmetry": 0.16, "isotope": "17O", "quadrupole_coupling_size_MHz": 1.88, "highest_NQR_line_MHz": 0.561}, "O3": {"Vzz_1e21_V_per_m2": -2.31, "asymmetry": 0.3, "isotope": "17O", "quadrupole_coupling_size_MHz": 1.43, "highest_NQR_line_MHz": 0.421}}}, "ground_state": {"method": "r²SCAN", "program": "dft", "energy_above_hull_meV_per_atom": 57, "magnetic_order": "none"}, "notes_on_the_results": {"notes": ["Where the asymmetry is near 1, Vzz's sign and axis say little."]}, "run_times": {"this_property": ["r²SCAN single point with electric field gradients (11 atoms, 288 k-points): 22 s on 4 vCPUs (Intel Xeon)."]}}